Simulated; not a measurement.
{"formula": "AgMnO3", "space_group": "Cmmm", "property": "Bader charges", "method": {"name": "r²SCAN+U (U = 1.7 eV on Mn), with Bader's analysis of the density", "program": "our DFT code", "known_error": "In our tests on over 100 crystals, our DFT code's and VASP's mean charges of an element differed by 0.01 e in the median, and by about 0.3 e at most, in perchlorates, where our DFT code's match a calculation with all the electrons."}, "notes": ["Sites are numbered by element in the order of the structure's list, and are given only where an element's atoms differ by 0.05 e or more.", "A Bader charge is not an oxidation state: in a salt it's usually smaller, and in an alloy it also counts how the atoms share the space.", "Our own script averages the atoms' charges, and gives any maximum of the density on a bond between two like atoms of a non-metal or metalloid to those atoms.", "Electrons between the atoms, as in an electride, count as an atom's unless the density has a maximum there.", "The remaining notes are on the crystal's structure and ground state.", "r²SCAN+U can choose the wrong magnetic order, or give one to a crystal that really has none."], "caution": "The crystal's structure or ground state is in some doubt; see the notes after the results.", "structure": {"cell": {"a": 7.229, "b": 10.354, "c": 2.902}, "sites": [["Ag", "2a", 0, 0, 0], ["Ag", "2b", 0.5, 0, 0], ["Mn", "4f", 0.25, 0.25, 0.5], ["O", "4j", 0, 0.1798, 0.5], ["O", "8p", 0.2047, 0.3637, 0]], "relaxed_in": "r²SCAN+U (U = 1.7 eV on Mn)", "starting_structure": "a calculated one from the Alexandria database"}, "values": {"mean_charges_e": {"Ag": 0.98, "Mn": 2.0, "O": -0.99}, "charges_of_unlike_sites_e": {"Ag1": 0.93, "Ag2": 1.03}, "mean_basin_volumes_Å3": {"Ag": 14.8, "Mn": 6.9, "O": 10.9}}, "ground_state": {"method": "r²SCAN+U", "program": "our DFT code", "energy_above_hull_meV_per_atom": 44, "magnetic_order": "ferrimagnetic"}, "notes_on_the_results": {"notes": ["The remaining notes are on the crystal's structure and ground state.", "The crystal comes out as a metal with its U, which suits insulators: a U favours moments, and an order of charges or orbitals that would open a gap can be missed."]}, "run_times": {"this_property": ["Our DFT code, r²SCAN+U single point with Bader charges (10 atoms, 864 k-points, spin-polarised): 36 s on 16 vCPUs (Intel Xeon)."]}}